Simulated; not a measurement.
{"formula": "Nb5N6", "space_group": "P6_3/mcm", "property": "Bader charges", "method": {"name": "r²SCAN, with Bader's analysis of the density", "program": "our DFT code", "known_error": "In our tests on over 100 crystals, our DFT code's and VASP's mean charges of an element differed by 0.01 e in the median, and by about 0.3 e at most, in perchlorates, where our DFT code's match a calculation with all the electrons."}, "notes": ["Sites are numbered by element in the order of the structure's list, and are given only where an element's atoms differ by 0.05 e or more.", "A Bader charge is not an oxidation state: in a salt it's usually smaller, and in an alloy it also counts how the atoms share the space.", "Our own script averages the atoms' charges, and gives any maximum of the density on a bond between two like atoms of a non-metal or metalloid to those atoms.", "Electrons between the atoms, as in an electride, count as an atom's unless the density has a maximum there."], "structure": {"cell": {"a": 5.21, "c": 10.405}, "sites": [["Nb", "4d", "1/3", "2/3", 0], ["Nb", "6g", 0.3244, 0, 0.25], ["N", "12k", 0.3414, 0, 0.6221]], "relaxed_in": "r²SCAN", "starting_structure": "a measured one from the Crystallography Open Database"}, "values": {"mean_charges_e": {"Nb": 1.94, "N": -1.62}, "charges_of_unlike_sites_e": {"Nb1": 2.22, "Nb2": 1.76}, "mean_basin_volumes_Å3": {"Nb": 10.8, "N": 11.4}}, "ground_state": {"method": "r²SCAN", "program": "our DFT code", "energy_above_hull_meV_per_atom": 0, "magnetic_order": "none"}, "run_times": {"this_property": ["Our DFT code, r²SCAN single point with Bader charges (22 atoms, 500 k-points): 15 s on 16 vCPUs (AMD EPYC)."]}}